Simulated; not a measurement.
{"formula": "Mn6O11F", "space_group": "Amm2", "property": "relaxed structure and formation energy", "method": {"name": "r²SCAN+U (U = 1.7 eV on Mn)", "program": "dft", "known_error": "On oxides and halides with a U in our tests, it missed measured formation enthalpies by 0.03 eV per atom and volumes by 1% on average. Its competing phases and elements may have used any of our builds. Put on one zero, their energies agreed within 0.13 meV per atom in nine of ten, but about one magnetic run in fifty ended in another state."}, "notes": ["A learned potential took the relaxation's first steps, and DFT finished it. No distortion of lower symmetry was looked for, except any that an order of spins or orbitals brings, so the crystal may be unstable against one.", "The hull is built from a list of measured and predicted phases of these elements, in the same method. Most of those were relaxed by a learned potential and then loosely by DFT, which in a few left the potential's cell as it was.", "The energies of the metals with a U, and of O₂, F₂ and Cl₂, each have a shift that is fitted to measured formation enthalpies.", "In our tests on fluorides of Cr and Co, the method favoured the metal's higher valence by about 0.2 eV per metal atom, which bears on the energy above the hull.", "The states at the Fermi level are averaged over about 0.1 eV.", "A label such as Mn1 counts that element's sites, in the structure's order.", "The formation energy is relative to Mn's fitted energy, O₂'s fitted energy and F₂'s fitted energy.", "The relaxed crystal is itself among the listed phases, one from the Materials Project.", "r²SCAN+U can choose the wrong magnetic order, or give one to a crystal that really has none."], "caution": "Some of these results are doubtful; see the notes after them.", "structure": {"cell": {"a": 8.728, "b": 6.191, "c": 6.345}, "sites": [["Mn", "2a", 0, 0, 0], ["Mn", "2b", 0.5, 0, 0.4826], ["Mn", "4c", 0.1744, 0, 0.4736], ["Mn", "4c", 0.334, 0, 0.9786], ["O", "2a", 0, 0, 0.2892], ["O", "4c", 0.3344, 0, 0.6742], ["O", "4c", 0.3348, 0, 0.2854], ["O", "4e", 0.5, 0.1941, 0.9803], ["O", "8f", 0.1654, 0.1951, 0.9821], ["F", "2a", 0, 0, 0.6814]], "relaxed_in": "r²SCAN+U (U = 1.7 eV on Mn)", "before_relaxation": {"source": "a calculated one from the Materials Project", "space_group": "Amm2", "cell": {"a": 8.975, "b": 6.337, "c": 6.427}, "sites": [["Mn", "2a", 0, 0, 0], ["Mn", "2b", 0.5, 0, 0.4816], ["Mn", "4c", 0.1744, 0, 0.4733], ["Mn", "4c", 0.3334, 0, 0.9775], ["O", "2a", 0, 0, 0.2904], ["O", "4c", 0.3344, 0, 0.673], ["O", "4c", 0.3352, 0, 0.2845], ["O", "4e", 0.5, 0.194, 0.9806], ["O", "8f", 0.1663, 0.1946, 0.9804], ["F", "2a", 0, 0, 0.6797]]}}, "values": {"formation_energy_eV_per_atom": -1.899, "energy_above_hull_meV_per_atom": 30, "band_gap_eV": 0.0, "states_at_fermi_level_per_eV_per_atom": 0.11, "unenhanced_sommerfeld_coefficient_mJ_per_K2_per_mol_of_atoms": 0.27, "density_g_per_cm3": 5.08, "volume_Å3_per_atom": 9.52, "magnetic_order": "antiferromagnetic", "kind_of_order_is_decided_in_this_method": false, "net_moment_μB_per_formula_unit": 0.0, "dimensions_of_bonding": 3, "is_polar": true, "nearest_neighbours_Å": {"Mn–O": 1.84, "Mn–F": 2.01}, "neighbours": {"Mn1 and Mn3": "5 O at 1.84 to 1.92 Å and 1 F at 2.01 to 2.02 Å [MnO₅F octahedron, angles 78 to 102°]", "Mn2 and Mn4": "6 O at 1.88 to 1.95 Å [MnO₆ octahedron, angles 79 to 101°]", "O1, O2, O3, O4 and O5": "3 Mn at 1.84 to 1.95 Å", "F": "3 Mn (2 at 2.01 and 1 at 2.02 Å)"}, "shortest_distances_of_other_pairs_Å": {"Mn–Mn": 2.84}, "lowest_mixture_of_other_formulas": [{"formula": "MnO2", "space_group": "P4_2/mnm", "share_of_atoms": 0.917, "formation_energy_eV_per_atom": -1.836, "structure_is_from": "the Materials Project"}, {"formula": "MnF2", "space_group": "P4_2/mnm", "share_of_atoms": 0.083, "formation_energy_eV_per_atom": -2.953, "structure_is_from": "the Materials Project"}], "energy_above_that_mixture_meV_per_atom": 30}, "notes_on_the_results": {"notes": ["Through their 5 O and 1 F, Mn1 and Mn3 each share edges with 2 Mn, and corners with 8 Mn (Mn–O/F–Mn 127 to 132°). Through their 6 O, Mn2 and Mn4 each share edges with 2 Mn, and corners with 8 Mn (Mn–O–Mn 127 to 132°).", "Another structure of this formula, one from the Materials Project in space group C2, lies 2 meV per atom below the crystal, which counts as a tie, and has nearly the same volume.", "The magnetic order is undecided, since the lowest states are too close to rank with confidence.", "Occupations of the d shells' natural orbitals, out of 1 for each spin, with U = 1.7 eV on Mn: Mn1, majority 0.99 × 3, 0.54, 0.47 and minority 0.32, 0.26, 0.15 × 2, 0.10; Mn2, majority 0.99 × 2, 0.98, 0.55, 0.49 and minority 0.30, 0.29, 0.15, 0.13, 0.08; Mn3, majority 0.99 × 2, 0.98, 0.62, 0.49 and minority 0.29, 0.25, 0.14, 0.12, 0.07; Mn4, majority 0.99 × 3, 0.58, 0.46 and minority 0.32, 0.27, 0.13 × 2, 0.09.", "The electrons with a U may settle in several states, and this is the lowest that a search found in this cell.", "The crystal comes out as a metal with its U, which suits insulators: a U favours moments, and an order of charges or orbitals that would open a gap can be missed."]}, "run_times": {"relaxation_and_ground_state": ["The learned potential PET-OMat, first guess at the structure, which DFT may not use (18 atoms): 9 s on 4 vCPUs (AMD EPYC).", "r²SCAN+U single point, 23 runs: from 19 s (18 atoms, 100 k-points, light settings) to 67 s (18 atoms, 75 k-points, spin-polarised) on 4 vCPUs (Intel Xeon), summing to 15 min.", "r²SCAN+U single point, 33 runs (spin-polarised): from 6 s (18 atoms, 100 k-points, light settings) to 81 s (18 atoms, 512 k-points) on 16 vCPUs, summing to 13 min.", "r²SCAN+U search for the lowest filling of the orbitals, 2 runs (spin-polarised, light settings): 46 s (36 atoms, 8 k-points) and 56 s (18 atoms, 16 k-points) on 4 vCPUs (Intel Xeon).", "r²SCAN+U relaxation, 10 runs (spin-polarised): from 27 s (18 atoms, 216 k-points, 7 steps) to 1.8 min (36 atoms, 120 k-points, 7 steps) on 16 vCPUs, summing to 12 min.", "r²SCAN+U single point with band energies (36 atoms, 256 k-points, bands at 143 k-points, spin-polarised): 2.4 min on 16 vCPUs (Intel Xeon).", "Together these used 8.4 vCPU-hours."]}}